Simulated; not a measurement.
{"formula": "MgTi3O6", "space_group": "R-3", "property": "electric field gradients and quadrupole couplings", "method": {"name": "r²SCAN+U (U = 1.4 eV on Ti)", "program": "dft", "known_error": "In our tests on 74 crystals, none a known magnet or with a U, 83 quadrupole couplings lay typically 10% from the measured ones, but small ones can be far off, and in four salts with nearly degenerate d orbitals Fe's Mössbauer splittings were mostly 1.6 to 3 times too large."}, "notes": ["The gradients are for atoms at rest. Vzz is the tensor's principal value of largest size. A coupling is the size of eQVzz/h, for the isotope's tabulated quadrupole moment Q (Stone, IAEA, INDC(NDS)-0833, 2021). A site's number counts its element's sites in the structure's order.", "The gradients are those of the magnetic state, whose order, uneven filling of the orbitals or slight distortion can give a site a gradient or an asymmetry that the structure's symmetry forbids. Where it makes a site's atoms differ, the largest is given. An NQR line leaves out the hyperfine field of that order, which would split it.", "The remaining notes are on the crystal's structure and ground state.", "r²SCAN+U can choose the wrong magnetic order, or give one to a crystal that really has none.", "A U can give moments to a compound with one d electron that really has none, as it does the metal SrVO₃, and VO₂, whose ions really pair."], "values": {"sites": {"Mg": {"Vzz_1e21_V_per_m2": 0.6, "asymmetry": 0.0, "isotope": "25Mg", "quadrupole_coupling_size_MHz": 2.87, "highest_NQR_line_MHz": 0.862}, "Ti1": {"Vzz_1e21_V_per_m2": -6.21, "asymmetry": 0.0, "Vzz_axis": "along c", "isotope": "49Ti", "quadrupole_coupling_size_MHz": 37.1, "highest_NQR_line_MHz": 7.95}, "Ti2": {"Vzz_1e21_V_per_m2": -1.36, "asymmetry": 0.0, "Vzz_axis": "along c", "isotope": "49Ti", "quadrupole_coupling_size_MHz": 8.11, "highest_NQR_line_MHz": 1.74}, "O": {"Vzz_1e21_V_per_m2": 1.66, "asymmetry": 0.2, "isotope": "17O", "quadrupole_coupling_size_MHz": 1.03, "highest_NQR_line_MHz": 0.306}}}, "structure": {"cell": {"a": 5.225, "c": 13.781}, "sites": [["Mg", "3a", 0, 0, 0], ["Ti", "3b", 0, 0, 0.5], ["Ti", "6c", 0, 0, 0.3106], ["O", "18f", -0.003, 0.303, 0.4094]], "relaxed_in": "r²SCAN+U (U = 1.4 eV on Ti)", "starting_structure": "a calculated one from the Alexandria database"}, "ground_state": {"method": "r²SCAN+U", "program": "dft", "energy_above_hull_meV_per_atom": 79, "magnetic_order": "antiferromagnetic"}, "notes_on_the_results": {"notes": ["The remaining notes are on the crystal's structure and ground state.", "Another structure of this formula, one from the Materials Project in space group Cm, lies 30 meV per atom below the crystal."]}, "run_times": {"this_property": ["r²SCAN+U single point with electric field gradients (20 atoms, 196 k-points, spin-polarised): 20 s on 16 vCPUs (AMD EPYC)."]}}